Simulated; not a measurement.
{"formula": "KNaTeO3·3H2O", "space_group": "P31c", "property": "Pockels effect", "method": {"name": "r²SCAN perturbation theory for χ⁽²⁾, the Raman tensors, the Born charges and the vibrations at Γ, in a clamped cell at 0 K and at low optical frequency", "program": "The DFT code, with our own scripts for combining those by Veithen, Gonze and Ghosez's formula", "known_error": "In our tests on ten bulk crystals with gaps over 1.5 eV in r²SCAN, a main entry was typically 16% from the measured one and 0.6 to 1.3 times it, but three or four times off against films of AlN and GaN, and other entries were rougher."}, "notes": ["r is in Voigt's notation, with x along a and z along c. Symmetry gives the entries that aren't listed, and all change sign in the inverted crystal.", "Each largest value is over all polarisations of the light and directions of the field. The field's sense, which isn't given, is the one that makes r positive, and its parts' signs follow that.", "A field E changes the refractive index n by −n³rE/2.", "The groups that contain hydrogen are held in one orientation here. In a real crystal such groups often turn or are disordered, which can average their share of the effect away.", "The values leave out spin–orbit coupling.", "The remaining notes are on the crystal's structure and ground state.", "The gap in r²SCAN is typically 20 to 30% too narrow, by our tests."], "structure": {"cell": {"a": 6.518, "c": 8.863}, "sites": [["K", "2b", "1/3", "2/3", 0], ["Na", "2b", "1/3", "2/3", 0.4283], ["H", "6c", 0.0232, 0.4319, 0.707], ["H", "6c", 0.0565, 0.6829, 0.6971], ["Te", "2a", 0, 0, 0.4694], ["O", "6c", 0.0049, 0.5491, 0.2648], ["O", "6c", 0.0937, 0.2888, 0.5657]], "relaxed_in": "r²SCAN", "starting_structure": "a measured one from the Crystallography Open Database"}, "values": {"largest_r_pm_per_V": 1.34, "largest_n3r_pm_per_V": 5.61, "largest_n3r_over_the_permittivity_along_the_field_pm_per_V": 1.04, "of_the_largest_r": {"light_polarised": "at θ = 48° from z and φ = 60° from x", "field": "at θ = 42° from z and φ = 60° from x", "electrons_part_pm_per_V": 0.26, "ions_part_pm_per_V": 1.07, "clamped_permittivity_along_the_field": 5.48, "vibrations_that_give_most": [{"frequency_cm-1": 758, "part_pm_per_V": 0.31, "kinetic_energy": "85% on O"}]}, "of_the_largest_n3r_over_the_permittivity": {"light_polarised": "at θ = 52° from z and φ = 60° from x", "field": "at θ = 31° from z and φ = 60° from x", "refractive_index": 1.616, "r_pm_per_V": 1.31, "electrons_part_pm_per_V": 0.25, "ions_part_pm_per_V": 1.06, "clamped_permittivity_along_the_field": 5.3, "vibrations_that_give_most": [{"frequency_cm-1": 758, "part_pm_per_V": 0.36, "kinetic_energy": "85% on O"}]}, "r_pm_per_V": {"r13": 1.05, "r33": 0.93, "r51": 0.87, "r11": -0.04}, "electrons_parts_pm_per_V": {"r13": 0.09, "r33": 0.46, "r51": 0.09, "r11": -0.03}, "ions_parts_pm_per_V": {"r13": 0.97, "r33": 0.47, "r51": 0.78, "r11": -0.02}, "refractive_indices_for_light_polarised": {"across c": 1.631, "along c": 1.59}}, "ground_state": {"method": "r²SCAN", "program": "dft", "energy_above_hull_meV_per_atom": 0, "magnetic_order": "none"}, "notes_on_the_results": {"notes": ["The electrons' response keeps r²SCAN's own gap, which is about 4.7 eV on its k-mesh, though a mesh can miss the band edges. The cell is clamped, as above its acoustic resonances, so the part that a piezoelectric strain adds is left out.", "The product n³r is largest for about the same light and field as r."]}, "run_times": {"this_property": ["r²SCAN DFPT Raman tensors and χ⁽²⁾ with their ground state (30 atoms, 18 k-points, 48-point k-mesh for the density and further k-points of its own for the field's response): 57 s on 16 vCPUs (Intel Xeon).", "r²SCAN DFPT Γ-point phonons, permittivity and Born charges with their ground state (30 atoms, 24 k-points, further k-points of its own for the field's response): 41 s on 16 vCPUs (Intel Xeon).", "Together these used 26 vCPU-minutes."]}}